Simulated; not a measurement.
{"formula": "ZnSnAsP", "space_group": "I2_12_12_1", "property": "Bader charges", "method": {"name": "r²SCAN, with Bader's analysis of the density", "program": "our DFT code", "known_error": "In our tests on over 100 crystals, our DFT code's and VASP's mean charges of an element differed by 0.01 e in the median, and by about 0.3 e at most, in perchlorates, where our DFT code's match a calculation with all the electrons."}, "notes": ["A Bader charge is not an oxidation state: in a salt it's usually smaller, and in an alloy it also counts how the atoms share the space.", "Our own script averages the atoms' charges, and gives any maximum of the density on a bond between two like atoms of a non-metal or metalloid to those atoms.", "The values leave out spin–orbit coupling."], "values": {"mean_charges_e": {"Zn": 0.63, "Sn": 0.93, "As": -0.7, "P": -0.85}, "mean_basin_volumes_Å3": {"Zn": 15.5, "Sn": 23.4, "As": 29.2, "P": 27.5}}, "structure": {"cell": {"a": 5.738, "b": 5.765, "c": 11.557}, "sites": [["Zn", "4c", 0, 0.25, 0.1164], ["Sn", "4c", 0, 0.25, 0.6237], ["As", "4a", 0.7791, 0, 0.25], ["P", "4b", 0.25, 0.0168, 0]], "relaxed_in": "r²SCAN", "starting_structure": "a calculated one, made by putting other elements into a structure from the Materials Project or the Crystallography Open Database and relaxing it with the learned potential PET-OMat"}, "ground_state": {"method": "r²SCAN", "program": "our DFT code", "energy_above_hull_meV_per_atom": 5, "magnetic_order": "none"}, "notes_on_the_results": {"notes": ["The remaining notes are on the crystal's structure and ground state.", "At its size, the gap in r²SCAN is typically 20 to 40% too narrow, by our tests, and can be under half the real one."]}, "run_times": {"this_property": ["Our DFT code, r²SCAN single point with Bader charges (8 atoms, 200 k-points): 12 s on 4 vCPUs (AMD EPYC)."]}}